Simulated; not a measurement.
{"formula": "BaRh6Ge4", "space_group": "P-6m2", "property": "orbital make-up of the electronic states", "method": {"name": "r²SCAN, with Löwdin's projections of the states", "program": "our DFT code", "known_error": "In our tests on 61 crystals, our DFT code and VASP agreed within 0.05 eV on a centre and 1 point on a share nine times in ten, but another choice of orbitals often changes a share by 10 to 60% of itself, and typically moves a centre by 0.1 eV, or by 0.3 for an early metal's d and 0.7 for a metal's p."}, "notes": ["Our DFT code projects the states on free atoms' orbitals, made orthogonal by Löwdin's method, and our own script averages over energy, so counts and shares are approximate.", "A shell's centre is the mean energy of the middle 80% of its filled states, over all its element's atoms, and its marks are the means around their 10% and 90% points. Its count includes its share of the bonds, so a formally empty shell has one too.", "Energies are from the Fermi level, and states are counted down to −12 eV, or −17 for Ba 5p, Ge 4s and Ge 4p. A shell may have gaps between its marks, so its centre is a mean and needn't be a level. Weight in a distant band can pull a mark far out, and the centre too.", "Densities of states are of both spins, and are converged to about 5%, except beside narrow peaks and in dips. Those at the Fermi level are averaged over about 0.1 eV, so beside a steep edge they take in its tail.", "The rest of the states lies in shells that aren't named, such as most elements' outer s, or in no orbital, as between the atoms. Most metals' empty p shells aren't projected on, so their neighbours' counts and shares take in part of that weight.", "The empty d shell of Ba is projected on for the shares, and not for the counts.", "The d shell of Ba is wide enough to take in part of the neighbours' states, so its weight at the Fermi level can be too high.", "These states are calculated without spin–orbit coupling, which would split Ba 5p."], "values": {"filled_shells": {"Ba 5p": {"electrons_per_atom": 5.9, "centre_eV": -12.84, "lower_mark_eV": -13.3, "upper_mark_eV": -9.8}, "Rh 4d": {"electrons_per_atom": 8.4, "centre_eV": -2.43, "lower_mark_eV": -4.7, "upper_mark_eV": -0.8}, "Ge 4s": {"electrons_per_atom": 1.4, "centre_eV": -9.16, "lower_mark_eV": -11.2, "upper_mark_eV": -4.2}, "Ge 4p": {"electrons_per_atom": 2.7, "centre_eV": -3.87, "lower_mark_eV": -6.9, "upper_mark_eV": -1.2}}, "states_at_the_fermi_level_per_eV_per_atom": 0.37, "mean_states_per_eV_per_atom_in_ranges_from_the_fermi_level": {"−1.5 to 0 eV": 1.1, "−0.3 to 0 eV": 0.44, "0 to 0.3 eV": 0.34, "0 to 1.5 eV": 0.36}, "shares_at_the_fermi_level_percent": {"Rh 4d": 70, "Ge 4p": 14, "Ba 5d": 6, "Ge 4s": 5, "the rest": 5}, "states_at_the_fermi_level_per_eV_per_atom_of_its_element": {"Ba 5d": 0.24, "Rh 4d": 0.47, "Ge 4s": 0.051, "Ge 4p": 0.14}}, "structure": {"cell": {"a": 7.246, "c": 3.897}, "sites": [["Ba", "1a", 0, 0, 0], ["Rh", "3j", 0.5333, 0.4667, 0], ["Rh", "3k", 0.2039, 0.7961, 0.5], ["Ge", "1c", "1/3", "2/3", 0], ["Ge", "3k", 0.797, 0.203, 0.5]], "relaxed_in": "r²SCAN", "starting_structure": "a calculated one from the Alexandria database"}, "ground_state": {"method": "r²SCAN", "program": "our DFT code", "energy_above_hull_meV_per_atom": 7, "magnetic_order": "none"}, "notes_on_the_results": {"notes": ["Within 1.5 eV of the Fermi level the density of states, per eV and atom and averaged over about 0.1 eV, is highest (1.88) at −1.45 eV. It stays above half of that from −2.28 to −0.73 eV, which reaches beyond those 1.5 eV. Within 1.5 eV of the Fermi level it is lowest (0.27) at +0.40 eV."]}, "run_times": {"this_property": ["Our DFT code, r²SCAN single point with density of states, 2 runs (11 atoms, 324 k-points, 2,057-point k-mesh for the density of states): 30 to 31 s each on 16 vCPUs (AMD EPYC).", "Of these, the runs added for the analysis of the shells (methods run: r²SCAN) used 8.0 vCPU-minutes.", "Of these, the runs added for the analysis of the Fermi level (methods run: r²SCAN) used 8.3 vCPU-minutes.", "A calculation may also rest on runs that weren't added for it."]}}